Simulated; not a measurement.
{"formula": "BaSrSn", "space_group": "F-43m", "property": "refractive index and optical absorption", "method": {"name": "r²SCAN by independent particles, moved to HSE06's gap, without excitons, local fields, phonons or spin–orbit coupling", "program": "dft", "known_error": "In our tests on 54 crystals with direct gaps over 1.2 eV, it missed the refractive index measured below the gap by 3% on average, while Abbe numbers were about a quarter too high, and absorption near the edge was often only half the measured."}, "caution": "Some of these results are doubtful; see the notes after them.", "values": {"refractive_index_at_long_wavelengths": 3.17, "electronic_permittivity": 10.1, "refractive_index_at_589_nm": 4.1, "abbe_number": null, "onset_of_direct_absorption_at_1_per_μm_eV": 0.74, "onset_above_band_gap_eV": 0.03, "onset_of_direct_absorption_at_10_per_μm_eV": 1.78, "direct_absorption_at_589_nm_per_μm": 23, "efficiency_of_an_ideal_solar_cell_0.5_μm_thick_by_direct_absorption_percent": 23.1}, "structure": {"cell": {"a": 8.234}, "sites": [["Ba", "4a", 0, 0, 0], ["Sr", "4b", 0.5, 0.5, 0.5], ["Sn", "4c", 0.25, 0.25, 0.25]], "relaxed_in": "r²SCAN", "starting_structure": "a calculated one from the Open Quantum Materials Database"}, "ground_state": {"method": "r²SCAN", "program": "dft", "energy_above_hull_meV_per_atom": 68, "magnetic_order": "none"}, "notes_on_the_results": {"notes": ["Every transition is moved up by 0.19 eV, which makes the least direct gap 0.71 eV, as in HSE06. That is also its band gap.", "The transition across r²SCAN's least direct gap, at X, is weak: its Kane energy 2|p|²/m is 0.12 eV, as a mean over polarisations. That is summed over the 2 transitions within about 0.03 eV of the lowest. The first transition at that point whose mean Kane energy is 1 eV or more lies 1.03 eV higher.", "Up to 8 eV, the mean ε₂, smoothed by 0.1 eV, has peaks of 18 at 2.5 eV, 13 at 3.2 eV and 8.8 at 4.5 eV.", "Light of 589 nm lies above the direct gap, so the index there is the real part of a complex one, which we haven't tested and which can change fast with the wavelength. The index doesn't rise from 656 nm to 486, where it is 3.93 and 3.28, so it has no Abbe number.", "Sunlight (AM1.5G) offers 60.0 mA/cm² above the band gap of 0.71 eV, of which a film 500 nm thick on a mirror, with no reflection at its front, absorbs 57.7. With only the radiative loss of a perfect absorber with that gap, a film's efficiency would be 23.1%.", "The onsets share the error of HSE06's gap. In our tests on 27 semiconductors to which it gave under 1 eV, HSE06 missed the measured gap by 0.2 eV on average.", "The remaining notes are on the crystal's structure and ground state.", "The crystal lies 68 meV per atom above another structure of this formula, one built by analogy with a form of BaCaSn, in space group Pnma.", "At its size, the gap in r²SCAN is typically 20 to 40% too narrow, by our tests, and can be under half the real one."]}, "run_times": {"this_property": ["HSE06 single point with band energies (3 atoms, 5×5×5 k-mesh, bands at 3 k-points): 7 s on 16 vCPUs (AMD EPYC).", "r²SCAN single point with independent-particle optics (3 atoms, 6×6×6 k-mesh, 51 bands, k·p interpolation between the k-points): 30 s on 4 vCPUs (Intel Xeon).", "r²SCAN single point with independent-particle optics (3 atoms, 6×6×6 k-mesh, 1 k-point for the optics, 17 empty bands): 9 s on 4 vCPUs (Intel Xeon).", "Together these used 4.5 vCPU-minutes."]}}